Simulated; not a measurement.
{"formula": "Rb2Cu2NiCl6", "space_group": "P-1", "property": "refractive index and optical absorption", "method": {"name": "r²SCAN+U+rVV10 by independent particles, moved to HSE06's gap, without excitons, local fields, phonons or spin–orbit coupling", "program": "dft", "known_error": "We have no test on magnets, and in our tests on 54 other crystals with direct gaps over 1.2 eV, it missed the refractive index measured below the gap by 3% on average."}, "notes": ["Those differ slightly, which adds to the error of any difference between the runs, and can by itself fail a check.", "In a magnet one shift for all transitions is crude, and those within an ion's own shell, which colour many such crystals, are missing.", "The onsets share the error of HSE06's gap. In our tests on 44 magnetic insulators of 3d metals, HSE06 missed the measured gap, mostly an edge of absorption, by 0.7 eV on average, and was usually too wide.", "The remaining notes are on the crystal's structure and ground state.", "r²SCAN binds monovalent Cu in halides too weakly against divalent Cu and the metal, by 0.3 to 0.5 eV for each Cu atom in our tests against measurement. So it makes the real CuCl, CuBr and CuI unstable, and halides with less Cu too stable.", "In our tests on five chlorides and bromides, the gap in r²SCAN with a U was up to 1.5 eV too narrow.", "r²SCAN+U+rVV10 can choose the wrong magnetic order, or give one to a crystal that really has none."], "values": {"refractive_index_at_long_wavelengths": 1.78, "electronic_permittivity": 3.19, "refractive_index_at_589_nm": 1.83, "refractive_index_at_589_nm_by_polarisation": {"at 27° from c": 1.79, "at 56° from b": 1.8, "nearly perpendicular to the bc plane": 1.89}, "birefringence_at_long_wavelengths": 0.078, "birefringence_at_589_nm": 0.096, "abbe_number": 22, "onset_of_direct_absorption_at_1_per_μm_eV": 3.2, "onset_above_band_gap_eV": 0.05, "onset_of_direct_absorption_at_10_per_μm_eV": 5.41, "direct_absorption_at_589_nm_per_μm": 0, "efficiency_of_an_ideal_solar_cell_0.5_μm_thick_by_direct_absorption_percent": 2.8}, "structure": {"cell": {"a": 6.341, "b": 6.892, "c": 7.055, "alpha": 61.15, "beta": 78.83, "gamma": 86.3}, "sites": [["Rb", "2i", 0.2393, 0.3576, 0.2901], ["Cu", "2i", 0.484, 0.1117, 0.7943], ["Ni", "1a", 0, 0, 0], ["Cl", "2i", 0.1701, 0.8483, 0.315], ["Cl", "2i", 0.2264, 0.3398, 0.8236], ["Cl", "2i", 0.2721, 0.8466, 0.8145]], "relaxed_in": "r²SCAN+U+rVV10 (U = 2.4 eV on Ni)", "starting_structure": "a calculated one from the Alexandria database"}, "ground_state": {"method": "r²SCAN+U+rVV10", "program": "dft", "energy_above_hull_meV_per_atom": 37, "magnetic_order": "antiferromagnetic"}, "notes_on_the_results": {"notes": ["Every transition is moved up by 1.50 eV, which makes the least direct gap 3.16 eV, as in HSE06. That is also its band gap, to within 0.02 eV.", "The transition across r²SCAN+U+rVV10's least direct gap is forbidden or nearly so: its Kane energy 2|p|²/m is under 0.01 eV. No transition at that point up to 3.0 eV higher has a mean Kane energy of 1 eV.", "Some polarisation reaches 1 per μm at 3.18 eV, and at 3.41 eV all of them do, a spread of 0.23 eV. The first polarisation lies at 31° from a and the last at 20° from c, 86° apart.", "Up to 10 eV, the mean ε₂, smoothed by 0.1 eV, has peaks of 0.75 at 3.4 eV, 0.36 at 4.0 eV, 1.8 at 5.8 eV and 1.4 at 6.3 eV.", "The mean indices, the absorption, its onsets and the efficiency are from n and k averaged over the three principal polarisations, whose permittivities are the eigenvalues of the complex tensor. The electronic permittivity is the mean of those eigenvalues in the static limit, and so needn't be the mean index squared.", "Sunlight (AM1.5G) offers 1.2 mA/cm² above the band gap of 3.15 eV, of which a film 500 nm thick on a mirror, with no reflection at its front, absorbs 1.1. With only the radiative loss of a perfect absorber with that gap, a film's efficiency would be 2.8%.", "The remaining notes are on the crystal's structure and ground state.", "The crystal's relaxation began in space group C2/m with 11 atoms in the primitive cell, and didn't keep that symmetry."]}, "run_times": {"this_property": ["HSE06 single point with band energies (22 atoms, 18 k-points, bands at 7 k-points, spin-polarised): 2.1 min on 32 vCPUs (Intel Xeon).", "PBEsol+U single point (22 atoms, 6 k-points, spin-polarised): 31 s on 4 vCPUs (Intel Xeon).", "PBEsol+U single point (22 atoms, 6 k-points, spin-polarised): 12 s on 16 vCPUs (Intel Xeon).", "HSE06 single point with band energies, 2 runs (22 atoms, 18 k-points, bands at 7 k-points, spin-polarised): 12 to 27 min each on 32 vCPUs (Intel Xeon).", "PBEsol+U search for the lowest filling of the orbitals (22 atoms, 6 k-points, spin-polarised, light settings): 39 s on 4 vCPUs (Intel Xeon).", "r²SCAN+U+rVV10 single point with independent-particle optics, 2 runs (22 atoms, 90 k-points, spin-polarised): 92 s (1 k-point for the optics, 48 empty bands) and 55 min (107 empty bands, k·p interpolation between the k-points) on 16 vCPUs (Intel Xeon).", "Together these used 37 vCPU-hours."]}}